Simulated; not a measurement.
{"formula": "ZnCo2Te4", "space_group": "Fd-3m", "property": "lattice thermal conductivity", "of": {"temperature_K": 600}, "method": {"name": "the phonons' Boltzmann equation with three-phonon, four-phonon and isotope scattering but none by electrons, and wave-like tunnelling between branches, on forces from r²SCAN", "program": "The DFT code, phono3py 4.13 and FourPhonon 1.3, with our own scripts for the force constants", "known_error": "In our test on six metals, against the lattice's part in published calculations that have the electrons' scattering, three came within 15% and three were about 2 to 4 times too high, and four carbides and nitrides that we checked for their high values were 4 to 9 times too high."}, "notes": ["The crystal is taken as perfectly ordered, and any mixing of its elements on one kind of site, as in a solid solution, would usually lower the conductivity, and greatly if their masses differ widely.", "The conductivity is a mean over directions, for the perfect lattice as it is at 0 K, whether or not that survives to this temperature.", "The force constants were fitted to the forces in 44 randomly displaced supercells, without the long-range forces of Born charges, which need a gap.", "In r²SCAN the crystal has no gap, or one of under 0.1 eV. Heat that electrons carry, which is most of a good metal's, is left out, and so is their scattering of phonons. In our test, InAs, InSb and black phosphorus, whose calculated gaps are under 0.1 eV, came within 13% of their measured conductivities. Cu, TiC and θ-TaN came within 15% of the lattice's part in published calculations that have that scattering, but W was 4 times as high. Al was about 2 to 3.5 times as high as published even without it. TiN, HfN, TaC and NbC, which were checked for their high values, were 4 to 9 times as high as published lattice parts.", "The strongest bonds set the cubic forces' share, which says little of a loosely held atom.", "The carriers' medians are weighted by the heat that each mode carries, and that of the free path needn't be the product of the other two. These medians follow whichever modes still carry the heat, so more scattering can raise them.", "Branches are counted from the lowest at each wavevector.", "The phonons' mesh has 729 wavevectors, and a listed mode's share of the heat is that of all its equivalent wavevectors together. The modes nearest Γ also stand for the longer waves that the mesh misses, so their shares, and those of the lowest frequencies, depend on the mesh.", "Tunnelling between branches is in the conductivity, and is left out of the shares of the heat and of the medians.", "The heat capacity and the diffusivity too are the vibrations' alone.", "The supercells' electrons are smeared by 0.2 eV, which weakens any anomaly that comes from the Fermi surface.", "Wavevectors q are in the reciprocal axes of the conventional cell.", "The values leave out spin–orbit coupling.", "The remaining notes are on the crystal's structure and ground state.", "r²SCAN puts the magnetic metals Cr, Fe and Co too low in energy beside many of their compounds, so this crystal's energy above the hull may be too high."], "values": {"conductivity_W_per_m_K": 4.7, "isotopically_pure_conductivity_W_per_m_K": 4.8, "conductivity_in_100_nm_grains_W_per_m_K": 2.8, "frequency_below_which_heat_is_carried_in_100_nm_grains_cm-1": {"50%": 49, "90%": 109}, "percent_of_heat_by_the_lowest_three_branches_in_100_nm_grains": 73, "lattice_thermal_diffusivity_mm2_per_s": 2.7, "isochoric_heat_capacity_MJ_per_m3_K": 1.77, "heat_carriers": {"median_free_path_nm": 63, "median_speed_km_per_s": 2.2, "median_lifetime_ps": 25, "percent_of_heat_capacity_that_carries_half_the_heat": 1.1}, "frequency_below_which_heat_is_carried_cm-1": {"50%": 41, "90%": 96}, "percent_of_heat_by_frequency_cm-1": {"0 to 20": 14, "20 to 40": 34, "40 to 60": 30, "60 to 80": 7, "80 to 100": 6, "100 to 120": 4, "over 120": 4}, "percent_of_heat_by_branch": {"1": 26, "2": 31, "3": 26, "4": 1, "5": 2, "6": 2, "7 to 42": 12}, "modes_that_carry_the_most_heat": [{"branch": 3, "at": "q = (1/9, 1/9, 1/9)", "equivalent_wavevectors": 8, "frequency_cm-1": 24, "speed_km_per_s": 4.1, "lifetime_ps": 69, "percent_of_heat": 6.5}, {"branch": 3, "at": "q = (1/3, 1/9, 1/9)", "equivalent_wavevectors": 24, "frequency_cm-1": 45, "speed_km_per_s": 3.8, "lifetime_ps": 26, "percent_of_heat": 4.4}, {"branch": 3, "at": "q = (2/9, 2/9, 0)", "equivalent_wavevectors": 12, "frequency_cm-1": 39, "speed_km_per_s": 3.8, "lifetime_ps": 38, "percent_of_heat": 3.6}, {"branch": 1, "at": "q = (2/9, 0, 0)", "equivalent_wavevectors": 6, "frequency_cm-1": 16, "speed_km_per_s": 2.3, "lifetime_ps": 160, "percent_of_heat": 3.4}, {"branch": 2, "at": "q = (2/9, 0, 0)", "equivalent_wavevectors": 6, "frequency_cm-1": 16, "speed_km_per_s": 2.3, "lifetime_ps": 160, "percent_of_heat": 3.4}, {"branch": 2, "at": "q = (1/9, 1/9, 1/9)", "equivalent_wavevectors": 8, "frequency_cm-1": 13, "speed_km_per_s": 2.1, "lifetime_ps": 120, "percent_of_heat": 3.1}, {"branch": 1, "at": "q = (1/9, 1/9, 1/9)", "equivalent_wavevectors": 8, "frequency_cm-1": 13, "speed_km_per_s": 2.1, "lifetime_ps": 120, "percent_of_heat": 3.1}, {"branch": 3, "at": "q = (2/9, 0, 0)", "equivalent_wavevectors": 6, "frequency_cm-1": 27, "speed_km_per_s": 3.9, "lifetime_ps": 45, "percent_of_heat": 2.6}], "heat_capacity_weighted_anharmonic_linewidth_percent_of_frequency": 1.6, "cubic_forces_at_classical_thermal_displacements_percent_of_harmonic": 23, "four_phonon_percent_of_heat_carrying_phonons_scattering": 8, "tunnelling_percent_of_conductivity": 4}, "structure": {"origin_choice": 2, "cell": {"a": 10.902}, "sites": [["Zn", "8a", 0.125, 0.125, 0.125], ["Co", "16d", 0.5, 0.5, 0.5], ["Te", "32e", 0.2649, 0.2649, 0.2649]], "relaxed_in": "r²SCAN", "starting_structure": "a guess, made by putting other elements into another crystal's structure, and relaxing or resizing it with learned potentials"}, "ground_state": {"method": "r²SCAN", "program": "dft", "energy_above_hull_meV_per_atom": 71, "magnetic_order": "none"}, "notes_on_the_results": {"notes": ["The conductivity would be 9% higher without four-phonon scattering, and 1% lower in the relaxation-time approximation.", "Our own correction for the longest sound waves, which phono3py's mesh samples poorly, gives 11% of the conductivity.", "The grains' walls are taken to scatter every phonon. The conductivity in grains includes 0.17 W/(m K) of tunnelling, which was calculated again with the walls' scattering added to the modes' widths.", "Tunnelling isn't calculated again for the mean values without four-phonon scattering and with one isotope of each element, but is held at 0.17 W/(m K).", "By the fitted force constants, the lowest optical mode at Γ is 85 cm⁻¹, with 82% of its kinetic energy on Te and 18% on Co; and the lowest mode of the waves that double the cell, at L, is 45 cm⁻¹, moving the atoms mostly across the wavevector, with 76% of its kinetic energy on Te and 16% on Co. A mode can be low because its atoms are heavy, so these shares needn't show which atom is held most loosely.", "A separate calculation of its harmonic spectrum, by frozen waves, found no imaginary mode at its own wavevectors.", "The remaining notes are on the crystal's structure and ground state.", "Spin–orbit coupling takes the ground state's density of states at the Fermi level from 0.26 to 0.39 per eV per atom."]}, "run_times": {"this_property": ["Drawing of randomly displaced supercells: 1 s on 4 vCPUs (AMD EPYC).", "r²SCAN single point, 48 runs: from 32 s (56 atoms, 16 k-points) to 4.2 min (70 atoms, 36 k-points) on 16 vCPUs, summing to 62 min.", "phono3py and FourPhonon, phonon Boltzmann transport with three-phonon scattering and randomly sampled four-phonon processes, after a fit of force constants to given forces (14 atoms, 729 three-phonon q-points): 1.8 min on 16 vCPUs (AMD EPYC).", "Together these used 17 vCPU-hours."]}}